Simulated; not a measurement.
{"formula": "Bi2Pd(SeO3)4", "space_group": "P2_1/c", "property": "electric field gradients and quadrupole couplings", "method": {"name": "r²SCAN", "program": "dft", "known_error": "In our tests on 74 crystals, 83 quadrupole couplings of various elements lay typically 10% from the measured ones, and within 25% four times in five, though small ones can be far off."}, "notes": ["The gradients are for atoms at rest. Vzz is the tensor's principal value of largest size. A coupling is the size of eQVzz/h, for the isotope's tabulated quadrupole moment Q (Stone, IAEA, INDC(NDS)-0833, 2021, and for Bi arXiv:2503.19488). A site's number counts its element's sites in the structure's order. The gradients are calculated with harder PAW data than usual, which can change the gradients at elements other than Bi by about a tenth.", "Spin–orbit coupling is left out, which can move the gradients at and beside Bi. In our tests it moved some heavy elements' by next to nothing, and Bi's in Bi₂Se₃ by over half."], "caution": "Some of these results are doubtful; see the notes after them.", "structure": {"cell": {"a": 10.84, "b": 7.235, "c": 8.133, "beta": 109.7}, "sites": [["Bi", "4e", 0.4063, 0.122, 0.2563], ["Pd", "2a", 0, 0, 0], ["Se", "4e", 0.135, 0.1703, 0.3876], ["Se", "4e", 0.3151, 0.6738, 0.3633], ["O", "4e", 0.0647, 0.119, 0.8201], ["O", "4e", 0.1557, 0.0984, 0.194], ["O", "4e", 0.2963, 0.2178, 0.4802], ["O", "4e", 0.3257, 0.6166, 0.5698], ["O", "4e", 0.4078, 0.5151, 0.3044], ["O", "4e", 0.427, 0.6445, 0.9194]], "relaxed_in": "r²SCAN", "starting_structure": "a calculated one from the Materials Project"}, "values": {"sites": {"Bi": {"Vzz_1e21_V_per_m2": -15.4, "asymmetry": 0.45, "Vzz_axis": "at 30° to its shortest bond (to O)", "isotope": "209Bi", "quadrupole_coupling_size_MHz": 158, "highest_NQR_line_MHz": 25.8}, "Pd": {"Vzz_1e21_V_per_m2": null}, "Se1": {"Vzz_1e21_V_per_m2": -34.9, "asymmetry": 0.2}, "Se2": {"Vzz_1e21_V_per_m2": -35.9, "asymmetry": 0.1}, "O1": {"Vzz_1e21_V_per_m2": 12.5, "asymmetry": 0.86, "isotope": "17O", "quadrupole_coupling_size_MHz": 7.71, "highest_NQR_line_MHz": 2.09}, "O2": {"Vzz_1e21_V_per_m2": 12.5, "asymmetry": 0.93, "isotope": "17O", "quadrupole_coupling_size_MHz": 7.75, "highest_NQR_line_MHz": 2.07}, "O3": {"Vzz_1e21_V_per_m2": 13.7, "asymmetry": 0.48, "isotope": "17O", "quadrupole_coupling_size_MHz": 8.49, "highest_NQR_line_MHz": 2.44}, "O4": {"Vzz_1e21_V_per_m2": 14.4, "asymmetry": 0.38, "isotope": "17O", "quadrupole_coupling_size_MHz": 8.91, "highest_NQR_line_MHz": 2.6}, "O5": {"Vzz_1e21_V_per_m2": 13.9, "asymmetry": 0.49, "isotope": "17O", "quadrupole_coupling_size_MHz": 8.62, "highest_NQR_line_MHz": 2.48}, "O6": {"Vzz_1e21_V_per_m2": 13.0, "asymmetry": 0.46, "isotope": "17O", "quadrupole_coupling_size_MHz": 8.03, "highest_NQR_line_MHz": 2.32}}}, "ground_state": {"method": "r²SCAN", "program": "dft", "energy_above_hull_meV_per_atom": 0, "magnetic_order": "none"}, "notes_on_the_results": {"notes": ["In 10²¹ V/m², Vzz comes out as −17.6 (asymmetry 0.06) at Pd. That isn't given as a value, since it's what is left of large parts that cancel, on which our codes have disagreed.", "By Löwdin's projections, Bi's p orbital along the axis of Vzz holds 0.52 electrons, and the two across it 0.48 each on average. These counts move charge from anions to cations, so they compare only between sites with like neighbours, and to about 0.03 electron. In our tests an imbalance of under 0.2 electron followed the gradient poorly.", "Where the asymmetry is near 1, Vzz's sign and axis say little.", "The remaining notes are on the crystal's structure and ground state.", "Without spin–orbit coupling, a wide gap in r²SCAN of an oxide of Bi is typically within about 10% of the measured edge of absorption."]}, "run_times": {"this_property": ["r²SCAN single point with electric field gradients (38 atoms, 72 k-points, 800 eV cutoff): 57 s on 16 vCPUs (AMD EPYC).", "r²SCAN single point (38 atoms, 72 k-points): 35 s on 16 vCPUs (AMD EPYC).", "Together these used 25 vCPU-minutes."]}}